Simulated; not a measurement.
{"formula": "ZrB12", "space_group": "Fm-3m", "property": "the elastic constants, and the bulk, shear and Young's moduli", "method": {"name": "small strains, starting from the crystal as relaxed in r²SCAN+rVV10", "program": "our DFT code", "run_in": "r²SCAN+rVV10", "as_run": ["Our DFT code strained the relaxed crystal, in r²SCAN+rVV10."], "in_general": "The cell is strained slightly along each independent direction, its atoms are relaxed, and the elastic constants are read from the stresses, in the ground state's own method and magnetic order. The moduli are Hill's means for a dense polycrystal at 0 K. They say how a perfect crystal gives at first, and nothing of when it yields or breaks. Our DFT code, VASP or ABINIT gives the forces and stresses, and our own scripts fit the constants to them. Outside our DFT code they also relax the atoms, and they correct VASP's stress for its cutoff."}, "notes": ["Our DFT code strained the relaxed crystal, in r²SCAN+rVV10."], "structure": {"cell": {"a": 7.387}, "sites": [["Zr", "4a", 0, 0, 0], ["B", "48i", 0.5, 0.1697, 0.1697]], "relaxed_in": "r²SCAN+rVV10", "starting_structure": "a measured one from the Crystallography Open Database"}, "values": {"bulk_modulus_in_GPa": 241, "shear_modulus_in_GPa": 218, "Young's_modulus_in_GPa": 502}, "notes_on_the_results": {"notes": ["Elastic constants in GPa (atoms relaxed under strains of about 2%): C₁₁ = 452, C₁₂ = 135, C₄₄ = 269.", "A polycrystal, by Hill's mean: bulk modulus 241 GPa, shear modulus 218 GPa, Young's modulus 502 GPa, Poisson's ratio 0.15."]}, "run_times": {"this_calculation": ["Our DFT code, r²SCAN+rVV10 relaxation in a fixed cell for the elastic constants, 2 runs (13 atoms, 13×13×13 k-mesh): 13 s (3 steps) and 44 s (5 steps) on 16 vCPUs."]}}